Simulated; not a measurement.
{"formula": "CsEuP4O12", "space_group": "P2_1/c", "property": "refractive index and optical absorption", "method": {"name": "r²SCAN by independent particles, moved to HSE06's gap, without excitons, local fields, phonons or spin–orbit coupling", "program": "dft", "known_error": "We have no test on magnets, and in our tests on 54 other crystals with direct gaps over 1.2 eV, it missed the refractive index measured below the gap by 3% on average."}, "notes": ["Spin–orbit coupling, which is left out, splits a partly filled f shell, and may change the gap and this spectrum markedly.", "The onsets share the error of HSE06's gap. We have no test on trivalent europium, whose empty 4f level may set the gap, and in our tests on three chalcogenides of divalent europium, whose gaps start from 4f levels, HSE06 was 1 to 1.5 eV narrower than the measured gap.", "The remaining notes are on the crystal's structure and ground state.", "r²SCAN puts Eu's filled 4f levels too high, which narrows the gap of a compound of divalent Eu or closes it, and its volume can be 5% too small. It also binds trivalent Eu too weakly, by about 0.6 eV for each Eu atom beyond its usual error, in our test against measurement.", "Beside the open 4f shell of trivalent Ce, Eu or Yb, the gap in r²SCAN usually opens at the 4f levels, and was 4 to 8 times too narrow in our tests on five oxides.", "r²SCAN can choose the wrong magnetic order, or give one to a crystal that really has none."], "caution": "Some of these results are doubtful; see the notes after them.", "values": {"refractive_index_at_long_wavelengths": 1.6, "electronic_permittivity": 2.55, "refractive_index_at_589_nm": 1.61, "refractive_index_at_589_nm_by_polarisation": {"at 61° from a": 1.59, "at 27° from c": 1.62, "along b": 1.62}, "birefringence_at_long_wavelengths": 0.023, "birefringence_at_589_nm": 0.029, "abbe_number": 50, "onset_of_direct_absorption_at_1_per_μm_eV": 3.67, "onset_above_band_gap_eV": 0.02, "onset_of_direct_absorption_at_10_per_μm_eV": 9.71, "direct_absorption_at_589_nm_per_μm": 0, "efficiency_of_an_ideal_solar_cell_0.5_μm_thick_by_direct_absorption_percent": 0.6}, "structure": {"cell": {"a": 10.412, "b": 8.983, "c": 12.955, "beta": 123.75}, "sites": [["Cs", "4e", 0.2241, 0.0621, 0.0408], ["Eu", "4e", 0.3172, 0.7255, 0.8182], ["P", "4e", 0.0312, 0.0283, 0.2851], ["P", "4e", 0.1999, 0.6058, 0.0259], ["P", "4e", 0.3258, 0.1744, 0.3667], ["P", "4e", 0.3857, 0.0931, 0.7413], ["O", "4e", 0.0436, 0.5432, 0.9046], ["O", "4e", 0.0767, 0.5819, 0.7247], ["O", "4e", 0.1242, 0.5968, 0.2939], ["O", "4e", 0.1594, 0.1583, 0.3467], ["O", "4e", 0.1627, 0.7085, 0.096], ["O", "4e", 0.2666, 0.0496, 0.5991], ["O", "4e", 0.2787, 0.2075, 0.757], ["O", "4e", 0.3001, 0.6624, 0.9861], ["O", "4e", 0.3707, 0.0332, 0.3346], ["O", "4e", 0.4209, 0.5388, 0.3225], ["O", "4e", 0.4287, 0.2457, 0.4897], ["O", "4e", 0.4832, 0.6773, 0.7459]], "relaxed_in": "r²SCAN", "starting_structure": "a measured one from the Crystallography Open Database"}, "ground_state": {"method": "r²SCAN", "program": "dft", "energy_above_hull_meV_per_atom": 0, "magnetic_order": "ferromagnetic", "kind_of_order_is_decided_in_this_method": false}, "notes_on_the_results": {"notes": ["Every transition is moved up by 2.93 eV, which makes the least direct gap 3.66 eV, as in HSE06. That is also its band gap.", "The transition across r²SCAN's least direct gap, at Γ, is forbidden or nearly so: its Kane energy 2|p|²/m is under 0.01 eV. No transition at that point up to 3.0 eV higher has a mean Kane energy of 1 eV.", "The polarisations' onsets lie close together: their spread, from where one reaches 1 per μm to where all do, is 0.03 eV.", "Up to 11 eV, the mean ε₂, smoothed by 0.1 eV, has a peak of 0.43 at 4.0 eV.", "The shift exceeds the gap that it corrects, so the strength of the absorption near the edge is uncertain. Where that absorption is strong, the index is uncertain too, even at long wavelengths. In a magnet one shift for all transitions is crude, and those within an ion's own shell, which colour many such crystals, are missing. r²SCAN misplaces the f levels of Eu, so the transitions from or to them are unreliable.", "The remaining notes are on the crystal's structure and ground state.", "Its Eu has a moment of about 6 μB, which marks it as trivalent, or nearly so. The real trivalent ion has no moment in its ground state, since its orbital moment, which is left out here, cancels its spin. r²SCAN also puts its one empty majority-spin 4f level at or just above the Fermi level, which closes any real gap or makes it far too narrow.", "The magnetic order is undecided, since the lowest states are too close to rank with confidence."]}, "run_times": {"this_property": ["HSE06 single point with band energies (72 atoms, 6 k-points, bands at 6 k-points, spin-polarised): 3.3 min on 32 vCPUs (Intel Xeon).", "r²SCAN single point with independent-particle optics (72 atoms, 48 k-points, 510 bands, k·p interpolation between the k-points, spin-polarised): 4.1 min on 16 vCPUs (AMD EPYC).", "r²SCAN single point with independent-particle optics, with its SCF unconverged, 2 runs (72 atoms, 48 k-points, 1 k-point for the optics, 139 empty bands, spin-polarised): 25 to 40 min each on 16 vCPUs (Intel Xeon).", "r²SCAN single point with independent-particle optics (72 atoms, 48 k-points, 1 k-point for the optics, 139 empty bands, spin-polarised): 40 min on 32 vCPUs (Intel Xeon).", "Together these used 41 vCPU-hours."]}}